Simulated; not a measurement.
{"formula": "BaSrMgSbP", "space_group": "Cmc2_1", "property": "dielectric response", "method": {"name": "r²SCAN perturbation theory for the field, and r²SCAN+rVV10 finite displacements for the vibrations, at 0 K", "program": "dft", "known_error": "In our tests against measurements, in r²SCAN, electronic permittivities of main-group and closed-shell compounds were typically 4% too high (65 crystals), and static ones under 20 were 4% off (85, mostly measured at room temperature)."}, "notes": ["In our tests on crystals that have gaps under 1.5 eV and no Pb or Bi, the electronic permittivity was up to 40% off.", "The indices and the reflectance, at normal incidence, hold well below the gap and above the vibrations, and the polarisability is by Clausius and Mossotti's relation. A single permittivity is a mean over directions, and the single index and the reflectance follow from the mean electronic permittivity. The principal indices are listed lowest first, and the birefringence is their spread.", "Tensors have x along a and y in the plane of a and b, and a Born tensor is that of the atom at its site's listed position, with a row for each direction of the field.", "The listed frequencies are harmonic, at Γ and transverse, with each degenerate set given once. Stability away from Γ wasn't calculated.", "The static permittivity is for a cell that keeps its shape, so it leaves out any part from a piezoelectric strain.", "The values leave out spin–orbit coupling.", "The remaining notes are on the crystal's structure and ground state.", "Without spin–orbit coupling, a narrow gap in r²SCAN+rVV10 of a compound of Sb, Te, Hg or Tl can be too wide as well as too narrow."], "caution": "Some of these results are doubtful; see the notes after them.", "values": {"static_permittivity": 14.7, "electronic_permittivity": 8.01, "ionic_permittivity": 6.73, "refractive_index": 2.83, "principal_refractive_indices": [2.806, 2.832, 2.853], "birefringence": 0.047, "reflectance_below_the_gap": 0.228, "electronic_polarisability_Å3_per_formula_unit": 26.7, "static_permittivity_tensor": [[13.6, 0, 0], [0, 15.3, 0], [0, 0, 15.3]], "electronic_permittivity_tensor": [[8.02, 0, 0], [0, 7.87, 0], [0, 0, 8.14]], "born_charges_e": [{"site": "Ba", "mean": 2.5, "tensor": [[2.29, 0, 0], [0, 3.23, 0.49], [0, 0.41, 1.97]]}, {"site": "Sr", "mean": 2.03, "tensor": [[2.17, 0, 0], [0, 1.46, 0.12], [0, 0.05, 2.47]]}, {"site": "Mg", "mean": 1.76, "tensor": [[1.98, 0, 0], [0, 1.49, 0.08], [0, -0.13, 1.8]]}, {"site": "Sb", "mean": -2.99, "tensor": [[-3.01, 0, 0], [0, -2.81, -0.44], [0, -0.03, -3.16]]}, {"site": "P", "mean": -3.29, "tensor": [[-3.43, 0, 0], [0, -3.37, 0.09], [0, 0.06, -3.08]]}], "infrared_active_frequencies_cm-1": [46, 76, 78, 85, 87, 105, 108, 116, 123, 129, 132, 138, 157, 163, 174, 185, 207, 233, 242, 261, 274, 281], "permittivity_that_each_adds": [0.5, 0.26, 0.0, 0.07, 0.04, 0.67, 0.76, 0.0, 0.14, 0.36, 0.67, 0.04, 0.61, 0.19, 0.27, 0.18, 0.1, 0.71, 0.24, 0.28, 0.01, 0.63], "other_optical_frequencies_cm-1": [68, 103, 114, 143, 280], "highest_polar_longitudinal_frequency_cm-1": 316}, "structure": {"cell": {"a": 4.579, "b": 17.342, "c": 8.055}, "sites": [["Ba", "4a", 0, 0.2185, 0], ["Sr", "4a", 0, 0.0365, 0.3668], ["Mg", "4a", 0, 0.4062, 0.2059], ["Sb", "4a", 0, 0.4329, 0.572], ["P", "4a", 0, 0.1592, 0.6277]], "relaxed_in": "r²SCAN+rVV10", "starting_structure": "a calculated one from the Open Quantum Materials Database"}, "ground_state": {"method": "r²SCAN+rVV10", "program": "dft", "energy_above_hull_meV_per_atom": 19, "magnetic_order": "none"}, "notes_on_the_results": {"notes": ["The least direct gap is only 1.10 eV in r²SCAN+rVV10, whose gaps are usually too narrow, so the electronic permittivity and the figures that grow with it may be too large. In our tests r²SCAN's ε∞ was 7% above measurement in GaAs, but 29% in Cu₂O, whose band edge has d states.", "Of the 6.73 that the ions add to the mean permittivity, 0.76 comes from the vibration at 108 cm⁻¹ (kinetic energy 56% Sb and 23% Ba), 0.71 from that at 233 cm⁻¹ (77% P and 19% Mg) and 0.67 from that at 132 cm⁻¹ (62% Sr and 35% Sb). The lowest vibration that adds 0.1 or more is at 46 cm⁻¹ (50% Ba and 36% Sb), and adds 0.50. The polar vibrations' mean frequency, weighted by what each adds and taken over inverse squares, is 109 cm⁻¹.", "The lowest optical vibration's kinetic energy is 50% Ba and 36% Sb, and the highest one's 57% Mg and 43% P."]}, "run_times": {"this_property": ["r²SCAN+rVV10 finite-difference Γ-point phonons with their ground state (10 atoms, 80 k-points): 73 s on 16 vCPUs (AMD EPYC).", "r²SCAN DFPT permittivity and Born charges with their ground state (10 atoms, 80 k-points, 640-point k-mesh for the density and further k-points of its own for the field's response): 97 s on 16 vCPUs (AMD EPYC).", "Together these used 45 vCPU-minutes."]}}